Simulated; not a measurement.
{"formula": "La2ZnNiO6", "space_group": "C2/m", "property": "relaxed structure and formation energy", "method": {"name": "r²SCAN+U (U = 2.4 eV on Ni)", "program": "dft", "known_error": "On oxides and halides with a U in our tests, it missed measured formation enthalpies by 0.03 eV per atom and volumes by 1% on average. Its competing phases and elements may have used any of our builds. Put on one zero, their energies agreed within 0.13 meV per atom in nine of ten, but about one magnetic run in fifty ended in another state."}, "notes": ["A learned potential took the relaxation's first steps, and DFT finished it. No distortion of lower symmetry was looked for, except any that an order of spins or orbitals brings, so the crystal may be unstable against one.", "The hull is built from a list of measured and predicted phases of these elements, in the same method. Most of those were relaxed by a learned potential and then loosely by DFT, which in a few left the potential's cell as it was.", "The energies of the metals with a U, and of O₂, F₂ and Cl₂, each have a shift that is fitted to measured formation enthalpies.", "A label such as O1 counts that element's sites, in the structure's order.", "The formation energy is relative to double hcp La, hcp Zn, Ni's fitted energy and O₂'s fitted energy.", "In a compound of low-spin Fe, Co or Ni without moments, the gap in r²SCAN+U can be too wide as well as too narrow."], "caution": "Some of these results are doubtful; see the notes after them.", "values": {"formation_energy_eV_per_atom": -2.551, "energy_above_hull_meV_per_atom": 2, "band_gap_eV": 1.14, "gap_is_direct": false, "least_direct_gap_eV": 1.54, "density_g_per_cm3": 7.19, "volume_Å3_per_atom": 11.5, "magnetic_order": "none", "dimensions_of_bonding": 3, "is_polar": false, "nearest_neighbours_Å": {"Ni–O": 1.88, "Zn–O": 2.03, "La–O": 2.42}, "neighbours": {"La": "11 O at 2.42 to 2.96 Å [1 more O at 3.10 Å]", "Zn": "6 O at 2.03 Å [ZnO₆ octahedron]", "Ni": "6 O at 1.88 Å [NiO₆ octahedron]", "O1": "1 Ni at 1.88 Å, 1 Zn at 2.03 Å (Ni–O–Zn 159°) and 3 La (1 at 2.42 and 2 at 2.74 Å)", "O2": "1 Ni at 1.88 Å, 1 Zn at 2.03 Å (Ni–O–Zn 164°) and 4 La (2 at 2.52 to 2.54 and 2 at 2.91 to 2.96 Å)"}, "shortest_distances_of_other_pairs_Å": {"La–Ni": 3.32, "La–Zn": 3.33, "La–La": 3.82, "Zn–Ni": 3.84}, "lowest_mixture_of_other_formulas": [{"formula": "LaNiO3", "space_group": "R-3c", "share_of_atoms": 0.5, "formation_energy_eV_per_atom": -2.478, "structure_is_from": "the Materials Project"}, {"formula": "La2O2(O2)", "space_group": "C2/m", "share_of_atoms": 0.3, "formation_energy_eV_per_atom": -3.24, "structure_is_by_analogy": true}, {"formula": "ZnO", "space_group": "P6_3mc", "share_of_atoms": 0.2, "formation_energy_eV_per_atom": -1.71, "structure_is_from": "the Materials Project"}], "energy_above_that_mixture_meV_per_atom": 2}, "structure": {"cell": {"a": 9.423, "b": 5.426, "c": 5.522, "beta": 125.44}, "sites": [["La", "4i", 0.2491, 0, 0.7453], ["Zn", "2a", 0, 0, 0], ["Ni", "2d", 0, 0.5, 0.5], ["O", "4i", 0.2601, 0, 0.1945], ["O", "8j", 0.0357, 0.2581, 0.2974]], "relaxed_in": "r²SCAN+U (U = 2.4 eV on Ni)", "before_relaxation": {"source": "a calculated one from the Alexandria database", "space_group": "C2/m", "cell": {"a": 9.506, "b": 5.459, "c": 5.582, "beta": 125.26}, "sites": [["La", "4i", 0.2487, 0, 0.7428], ["Zn", "2a", 0, 0, 0], ["Ni", "2d", 0, 0.5, 0.5], ["O", "4i", 0.2615, 0, 0.1864], ["O", "8j", 0.0422, 0.258, 0.3048]]}}, "notes_on_the_results": {"notes": ["In a separate calculation of its elastic constants at 0 K, a strain lowered the structure's energy, so it came out mechanically unstable. These values are for it undistorted.", "Through its 11 O, La shares faces with 4 La, 3 Zn and 3 Ni, edges with 2 La, 1 Zn and 1 Ni, and corners with 10 La. Through its 6 O, Zn shares faces with 6 La, edges with 2 La, and corners with 6 Ni. Through its 6 O, Ni shares faces with 6 La, edges with 2 La, and corners with 6 Zn.", "Another structure of this formula, one from the Materials Project in space group R-3, is level with the crystal, and has nearly the same volume.", "No moments survive from a start with parallel spins.", "Occupations of the d shells' natural orbitals, out of 1 for each spin, with U = 2.4 eV on Ni: Ni, 1.00 × 3, 0.54, 0.53 in both spins.", "The band gap is indirect, from a point near k = (0.35, 0, −0.46) to the zone-boundary point k = (1, 0, 0). The least direct gap lies at the zone-boundary point k = (1, 0, 0). Here k is in the reciprocal axes of the conventional cell."]}, "run_times": {"relaxation_and_ground_state": ["The learned potential PET-OMat, first guess at the structure, which DFT may not use (10 atoms): 9 s on 4 vCPUs (AMD EPYC).", "r²SCAN+U single point, 3 runs (10 atoms): from 13 s (72 k-points, spin-polarised) to 19 s (7×7×7 k-mesh) on 4 vCPUs (AMD EPYC), summing to 50 s.", "r²SCAN+U relaxation (10 atoms, 72 k-points, 6 steps): 19 s on 4 vCPUs (AMD EPYC).", "r²SCAN+U single point with band energies (10 atoms, 7×7×7 k-mesh, bands at 152 k-points): 11 s on 16 vCPUs (AMD EPYC).", "r²SCAN+U single point with band energies, 2 runs (10 atoms, 7×7×7 k-mesh): 14 s (bands at 11 k-points) and 15 s (bands at 22 k-points) on 4 vCPUs (AMD EPYC).", "Together these used 10 vCPU-minutes."]}}